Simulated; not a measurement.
{"formula": "NaCrGeSe3", "space_group": "P2_1/m", "property": "magnetic ordering temperature, exchange couplings and magnons", "method": {"name": "r²SCAN+rVV10 fit to collinear orders' energies, with a classical Monte Carlo", "program": "The DFT code and UppASD 6.0.2", "known_error": "On insulators in our tests, it came within a quarter of the measured ordering temperature for 8 of 17, and was mostly too high."}, "notes": ["These values belong to the calculated collinear order, which may well not be the real one, and another order would have others.", "The couplings are from the energies of collinear orders, with the relaxed crystal held. 12 runs were made, in cells of up to 24 atoms. The k-meshes have 40 to 80 points.", "The Curie–Weiss temperature is much rougher than an ordering temperature, and can have the wrong sign where couplings compete.", "A coupling's neighbours are the number of such pairs that an atom of its first site has, on average.", "With the same couplings, quantum spins S would have mean-field and Curie–Weiss temperatures (S + 1)/S times as large as these classical ones.", "For Cr, Mn, Fe and Ni, r²SCAN's couplings are about 1.2 to 2.2 times too strong (judging by Alaei et al., arXiv:2504.15764). Classical spins order too low, which partly hides that in the temperature.", "The remaining notes are on the crystal's structure and ground state.", "Without a U, the gap in r²SCAN+rVV10 of a compound with moments on an open d shell can be several times too narrow.", "r²SCAN+rVV10 can choose the wrong magnetic order, or give one to a crystal that really has none."], "caution": "Some of these results are doubtful; see the notes after them.", "structure": {"cell": {"a": 6.847, "b": 3.754, "c": 10.788, "beta": 101.73}, "sites": [["Na", "2e", 0.0431, 0.25, 0.1613], ["Cr", "2e", 0.5457, 0.25, 0.1506], ["Ge", "2e", 0.3796, 0.25, 0.5568], ["Se", "2e", 0.2804, 0.25, 0.9468], ["Se", "2e", 0.6351, 0.25, 0.7568], ["Se", "2e", 0.8079, 0.25, 0.3603]], "relaxed_in": "r²SCAN+rVV10", "starting_structure": "a calculated one from the Alexandria database"}, "values": {"curie_temperature_K": 71, "mean_field_temperature_K": 181, "curie_weiss_temperature_K": 181, "model_keeps_the_order": true, "magnon_bandwidth_meV": 49, "mean_spins_with_what_they_induce_μB": {"Cr": 3.0}, "chief_couplings": [{"pair": "Cr–Cr", "distance_Å": 3.69, "neighbours": 2, "J_meV": 8.5}, {"pair": "Cr–Cr", "distance_Å": 3.75, "neighbours": 2, "J_meV": 12.4}, {"pair": "Cr–Cr", "distance_Å": 7.92, "neighbours": 2, "J_meV": 2.5}]}, "ground_state": {"method": "r²SCAN+rVV10", "program": "dft", "energy_above_hull_meV_per_atom": 17, "magnetic_order": "ferromagnetic", "kind_of_order_is_decided_in_this_method": false}, "notes_on_the_results": {"notes": ["They are fitted to E = −Σ J e·e over pairs of unit vectors, so a positive J favours parallel spins. There are 4 couplings, out to 7.9 Å, which take in those of longer bonds. Of the couplings, 1 is too small to tell from none, and taken as none. The fit has no separate term for 2 bonds within that reach, the shortest at 6.47 Å, so their couplings are either missing or taken in by others. The model lacks a coupling between spins two steps apart along a row of neighbours, at 7.5 Å, which no order in a merely doubled cell can show. The fit misses the energies by 0.31 meV per spin, where those energies span 36 meV per spin.", "All of one atom's couplings add up to: Cr +46.8 meV.", "In the model this order is stable against every small turn, so no spiral, canting or other order lies lower. But the coupling that the model lacks, two steps along a row, can turn such an order into a spiral, and usually lowers the ordering temperature. So a spiral isn't ruled out for the crystal.", "In one direction its order has next to no stiffness, since its layers or chains are hardly coupled or since couplings cancel, and a lone layer or chain of such spins never quite orders. So the Monte Carlo's figure is only an estimate: the temperature at which the order spreads across the finite sample that was simulated, or across one of its layers. Whether and where the real crystal orders would depend on its anisotropy and on quantum fluctuations, which are left out.", "The magnons are from linear spin-wave theory without anisotropy, and some spins twist almost freely, at least in one direction, so no stiffness is given for the long waves.", "The remaining notes are on the crystal's structure and ground state.", "The magnetic order is undecided, since the lowest states are too close to rank with confidence.", "The gap depends on the order: in r²SCAN+rVV10 and on the same k-points, another state, with opposed spins and no net moment, has a gap that is 0.15 eV wider."]}, "run_times": {"this_property": ["r²SCAN+rVV10 single point, 12 runs (spin-polarised): from 12 s (12 atoms, 80 k-points) to 27 s (24 atoms, 48 k-points) on 16 vCPUs, summing to 3.5 min.", "UppASD, classical Heisenberg Monte Carlo temperature scan with the model's ground state and spin waves (2 spins and 6 couplings per cell, supercells of some thousands of spins): 28 s on 16 vCPUs (AMD EPYC).", "Together these used 63 vCPU-minutes."]}}